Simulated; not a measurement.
{"material": "amorphous SiO₂/largely crystalline HfO₂ with an oxide layer of 75% W and 25% Ce", "family": "dipole layers between amorphous silica and largely crystalline hafnia", "design": {"dopant": "W", "codopant": "Ce", "share": 25}, "added_cations_1e14_per_cm2": {"Ce": 1.81, "W": 5.44}, "method": "Learned potentials made this structure. NEP89 quenched the two films, and PET-MAD relaxed them, and then, with every mass set to 25 u, melted the middle of the stack at 5000 K, held it at 3200 K for 4.5 ps, cooled it to 1400 K in 9 ps and then to 100 K, and relaxed it. r²SCAN at 500 eV (PAW, Γ point, dipole correction) then relaxed it for up to 12 steps, towards 0.12 eV/Å. Atoms tagged 0 stayed where the potentials put them, and those tagged 2 moved as one body. The undoped stacks' and crystalline oxides' values were calculated beforehand in the DFT code, with the same PAW files. A threshold shift is the vacuum step of a blank, which is the same stack with a layer of HfO₂, less this stack's.", "check_against_measurements": "This method missed its check: for six elements, differences between mean shifts were 0.32 V off, where 0.25 was allowed and predicting no change gives 0.44. That supports a large change's direction, and not its size. The other quantities are unchecked. No measured shift was compared for Ce. No measured shift was compared for W.", "limits": "There is no silicon channel, gate metal or fixed charge, and the layer was put at the interface by hand. The potentials have no explicit long-range electrostatics. PET-MAD's energies favour large dipoles more than r²SCAN's do, so it probably exaggerates differences between layers. The slab's free faces can set its gap. The melt's height is fixed by an assumed volume for each oxide, which the added thickness mostly repeats.", "note": "This is one small glass. Its step scatters from glass to glass by 0.6 to 1.2 V, depending on the layer, so only the mean of many is a prediction. A state's shares are as the DFT code divides it among the atoms, and another division would give other shares.", "zero_of_the_shifts": "The blank only adds HfO₂ to HfO₂, which should shift nothing, yet its vacuum step lies 0.26 ± 0.05 V from that of the stack with no layer, for an unknown cause. So the zero of these shifts is unsure by about that much, and those from the blank were mostly more negative than the measured ones.", "threshold_shift_of_all_cells_V": {"mean": -0.38, "standard_error": 0.066, "cells": 123, "mean_from_the_stack_with_no_layer": -0.108}, "r2SCAN": {"vacuum_step_hafnia_less_silica_eV": -0.887, "slab_gap_eV": 1.344, "highest_filled_state_shares": {"O": 0.96, "Si": 0.0, "Hf": 0.03, "W": 0.0, "Ce": 0.0}, "lowest_empty_state_shares": {"O": 0.03, "Si": 0.0, "Hf": 0.0, "W": 0.0, "Ce": 0.96}, "threshold_shift_V": 0.433, "largest_force_left_eV_per_angstrom": 0.12, "dopants": {"Ce": {"effective_coordination_number": 5.12, "oxygen_bond_angstrom": 2.252, "share_of_its_oxygens_on_Si": 0.42, "share_of_its_oxygens_on_Hf": 0.25}, "W": {"effective_coordination_number": 4.67, "oxygen_bond_angstrom": 1.843, "share_of_its_oxygens_on_Si": 0.21, "share_of_its_oxygens_on_Hf": 0.46}}, "Si_O_Si_bridges": 42, "oxygens_on_one_Si": 12, "O_O_bonds": 0}, "structure_from_the_learned_potentials": {"cell_angstrom": [10.5, 10.5, 31.0], "elements": "O O Si Si Si O O O Si O O Si O O Si O Si O Si Si O O O O O Si O Si O O O O Si O Si Si O O Si O O O O Si O O O O O O Si O O Si O O O O O O Si O Si O Si Si O O O Si Si O O O O O O O Hf O O Hf O Hf O Hf Hf O Hf O Hf Hf O O Hf O O O Hf O O O O O O Hf O O Hf O O Hf O O Hf O Hf O Hf O Hf Hf Hf O Hf O Hf O O O Hf O O O O O O O O O Hf O O Hf W O W O O O O Ce O O O W O W O O W O O Ce O W O O O O O O O O", "tags": "111000111001100110111010000111100000001000100111101011110011111010111000221111211121221112211211222122211221112111112111122122111212121122111112111111111111111111111111111111", "positions_angstrom": [[5.782, 8.386, 10.407], [10.408, 2.014, 9.252], [0.213, 5.7, 10.963], [5.177, 0.056, 7.128], [10.236, 8.836, 7.514], [8.065, 0.122, 8.828], [5.698, 3.14, 13.43], [1.628, 0.515, 10.801], [9.702, 9.331, 15.052], [1.141, 4.42, 7.908], [4.697, 5.555, 5.948], [1.994, 3.763, 12.069], [9.246, 10.074, 13.7], [2.021, 5.082, 5.543], [1.091, 3.98, 6.342], [2.352, 9.92, 12.953], [4.064, 6.944, 14.161], [6.965, 6.523, 7.091], [9.068, 10.029, 9.937], [4.828, 4.573, 9.748], [1.095, 6.266, 9.723], [5.476, 10.496, 8.691], [8.159, 6.806, 9.497], [4.266, 1.364, 6.729], [8.49, 2.088, 7.099], [3.159, 6.142, 6.074], [2.283, 10.496, 5.758], [5.426, 9.972, 10.236], [1.199, 5.156, 12.099], [1.753, 2.944, 10.686], [5.242, 5.866, 10.574], [9.384, 10.019, 6.718], [2.674, 8.983, 6.272], [4.204, 9.258, 6.849], [2.622, 1.268, 6.742], [8.585, 3.684, 6.755], [8.774, 4.814, 7.935], [2.877, 6.382, 7.661], [1.42, 1.639, 9.668], [6.706, 0.15, 6.522], [2.934, 7.616, 5.39], [1.292, 8.655, 7.103], [0.759, 9.05, 14.923], [8.154, 0.487, 7.25], [1.854, 2.555, 6.163], [8.417, 8.976, 10.98], [3.227, 4.656, 9.507], [2.588, 7.556, 14.116], [5.182, 3.244, 10.647], [9.471, 7.399, 7.322], [4.668, 2.949, 12.182], [7.084, 4.106, 6.164], [7.202, 6.866, 11.953], [2.238, 9.121, 14.343], [6.311, 0.363, 11.277], [4.718, 7.236, 12.704], [10.009, 3.853, 5.909], [5.543, 4.683, 8.312], [3.895, 9.95, 10.741], [9.805, 6.863, 11.572], [8.389, 7.364, 10.991], [7.669, 2.827, 9.614], [2.935, 0.253, 11.727], [2.164, 1.002, 8.301], [5.676, 7.129, 11.427], [2.068, 5.464, 8.724], [3.32, 9.798, 15.338], [3.786, 1.555, 12.266], [7.183, 3.365, 19.364], [8.352, 6.4, 7.954], [6.032, 5.204, 6.838], [10.206, 9.215, 9.095], [9.321, 3.279, 23.966], [1.816, 10.14, 23.347], [9.912, 1.715, 22.133], [0.489, 8.528, 21.718], [2.012, 10.287, 20.248], [6.459, 2.956, 16.674], [3.258, 8.54, 23.795], [2.062, 5.066, 21.662], [4.885, 5.607, 22.739], [0.194, 9.741, 18.0], [9.9, 8.623, 25.61], [5.664, 3.629, 22.447], [1.846, 1.545, 25.272], [3.027, 1.503, 23.609], [5.372, 3.719, 18.864], [2.135, 9.251, 17.82], [6.145, 6.77, 18.316], [4.075, 3.322, 23.762], [8.633, 1.36, 23.761], [0.49, 0.001, 21.611], [9.843, 3.319, 19.91], [6.757, 4.696, 24.506], [5.881, 0.047, 22.757], [9.445, 6.504, 20.377], [9.712, 6.973, 23.724], [7.159, 7.686, 25.537], [5.883, 6.56, 24.585], [8.23, 1.682, 15.013], [9.826, 10.115, 23.47], [1.451, 3.495, 23.472], [1.927, 8.591, 25.426], [4.434, 0.982, 21.76], [6.602, 8.081, 19.934], [0.572, 6.866, 25.185], [1.67, 6.755, 23.487], [2.025, 1.711, 21.826], [0.633, 6.602, 21.577], [9.952, 4.878, 22.057], [1.839, 4.97, 25.495], [8.371, 4.674, 20.24], [1.729, 2.914, 19.597], [0.207, 7.621, 17.149], [7.918, 9.722, 19.676], [4.64, 3.3, 20.757], [8.666, 5.183, 23.726], [7.519, 0.578, 18.291], [0.834, 3.359, 21.473], [1.632, 1.116, 15.428], [2.89, 8.551, 19.621], [2.97, 5.116, 23.786], [0.458, 3.328, 25.166], [8.803, 7.94, 15.162], [8.329, 8.483, 24.132], [9.842, 1.363, 25.454], [3.394, 1.427, 20.064], [6.705, 1.957, 23.05], [7.441, 4.487, 21.978], [7.326, 10.276, 24.13], [5.628, 7.151, 21.515], [9.862, 5.154, 25.507], [5.391, 5.135, 17.311], [5.343, 8.331, 23.348], [7.315, 6.969, 22.966], [3.708, 7.969, 21.484], [3.888, 6.706, 24.847], [4.254, 10.464, 24.033], [4.261, 2.166, 18.406], [7.336, 10.019, 21.524], [5.512, 4.247, 15.219], [9.846, 10.433, 19.872], [4.319, 7.703, 18.374], [0.634, 10.213, 25.06], [9.074, 2.717, 10.534], [4.941, 7.721, 15.304], [7.47, 1.46, 16.607], [9.124, 8.454, 18.691], [1.462, 3.028, 13.46], [1.207, 7.151, 19.562], [8.489, 2.703, 12.241], [7.691, 0.648, 12.891], [0.748, 1.241, 17.976], [6.747, 8.207, 16.896], [4.264, 10.157, 19.209], [6.943, 7.717, 15.12], [5.748, 5.674, 20.016], [0.247, 2.945, 18.22], [1.248, 3.515, 16.59], [9.166, 2.622, 17.442], [2.084, 2.722, 15.19], [3.528, 4.102, 12.345], [9.467, 10.174, 16.43], [4.389, 9.648, 17.068], [6.177, 0.364, 16.057], [10.039, 6.691, 18.499], [6.796, 5.908, 14.831], [9.782, 4.447, 10.515], [3.838, 2.873, 15.442], [6.756, 8.959, 13.882], [4.055, 5.405, 14.623], [8.18, 5.982, 18.372], [9.256, 0.75, 11.007], [0.118, 4.99, 18.189]]}, "structure_after_r2SCAN": {"cell_angstrom": [10.5, 10.5, 31.0], "elements": "O O Si Si Si O O O Si O O Si O O Si O Si O Si Si O O O O O Si O Si O O O O Si O Si Si O O Si O O O O Si O O O O O O Si O O Si O O O O O O Si O Si O Si Si O O O Si Si O O O O O O O Hf O O Hf O Hf O Hf Hf O Hf O Hf Hf O O Hf O O O Hf O O O O O O Hf O O Hf O O Hf O O Hf O Hf O Hf O Hf Hf Hf O Hf O Hf O O O Hf O O O O O O O O O Hf O O Hf W O W O O O O Ce O O O W O W O O W O O Ce O W O O O O O O O O", "tags": "111000111001100110111010000111100000001000100111101011110011111010111000221111211121221112211211222122211221112111112111122122111212121122111112111111111111111111111111111111", "positions_angstrom": [[5.715, 8.24, 10.306], [10.364, 2.0, 9.238], [0.246, 5.706, 10.952], [5.177, 0.056, 7.128], [10.236, 8.836, 7.514], [8.065, 0.122, 8.828], [5.709, 2.824, 13.255], [1.527, 0.459, 10.75], [9.666, 9.06, 14.864], [1.141, 4.42, 7.908], [4.697, 5.555, 5.948], [2.011, 3.728, 11.959], [9.22, 9.839, 13.539], [2.021, 5.082, 5.543], [1.091, 3.98, 6.342], [2.266, 9.625, 12.759], [4.046, 6.758, 14.05], [6.965, 6.523, 7.091], [9.065, 10.024, 9.928], [4.831, 4.471, 9.737], [1.047, 6.281, 9.665], [5.476, 10.496, 8.691], [8.176, 6.778, 9.505], [4.266, 1.364, 6.729], [8.49, 2.088, 7.099], [3.159, 6.142, 6.074], [2.283, 10.496, 5.758], [5.351, 9.839, 10.178], [1.349, 5.192, 11.992], [1.777, 2.914, 10.577], [5.416, 5.619, 10.671], [9.384, 10.019, 6.718], [2.674, 8.983, 6.272], [4.204, 9.258, 6.849], [2.622, 1.268, 6.742], [8.585, 3.684, 6.755], [8.774, 4.814, 7.935], [2.877, 6.382, 7.661], [1.377, 1.609, 9.633], [6.706, 0.15, 6.522], [2.934, 7.616, 5.39], [1.292, 8.655, 7.103], [0.739, 8.832, 14.824], [8.154, 0.487, 7.25], [1.854, 2.555, 6.163], [8.387, 8.96, 10.94], [3.236, 4.729, 9.556], [2.556, 7.33, 14.036], [5.066, 3.031, 10.492], [9.471, 7.399, 7.322], [4.631, 2.693, 12.046], [7.084, 4.106, 6.164], [7.224, 6.872, 11.954], [2.201, 8.901, 14.191], [6.196, 0.206, 11.263], [4.688, 7.151, 12.607], [10.009, 3.853, 5.909], [5.543, 4.683, 8.312], [3.787, 9.8, 10.576], [9.835, 6.864, 11.579], [8.416, 7.351, 10.99], [7.658, 2.857, 9.64], [2.84, 0.064, 11.607], [2.164, 1.002, 8.301], [5.698, 7.012, 11.374], [2.068, 5.464, 8.724], [3.312, 9.609, 15.13], [3.694, 1.341, 12.186], [7.077, 2.937, 19.078], [8.352, 6.4, 7.954], [6.032, 5.204, 6.838], [10.206, 9.215, 9.095], [9.239, 2.794, 23.685], [1.733, 9.654, 23.066], [9.838, 1.24, 21.87], [0.417, 8.06, 21.43], [1.9, 9.835, 19.924], [6.356, 2.624, 16.489], [3.176, 8.054, 23.515], [1.973, 4.587, 21.367], [4.81, 5.12, 22.46], [0.18, 9.331, 17.784], [9.818, 8.138, 25.33], [5.582, 3.126, 22.172], [1.764, 1.059, 24.991], [2.945, 1.018, 23.328], [5.268, 3.291, 18.574], [2.138, 8.834, 17.55], [6.088, 6.371, 18.056], [3.993, 2.836, 23.481], [8.55, 0.875, 23.481], [0.408, -0.467, 21.333], [9.752, 2.818, 19.659], [6.674, 4.21, 24.226], [5.807, -0.419, 22.5], [9.364, 6.042, 20.12], [9.63, 6.488, 23.444], [7.076, 7.201, 25.256], [5.801, 6.074, 24.305], [8.176, 1.396, 14.881], [9.744, 9.629, 23.19], [1.368, 3.01, 23.192], [1.845, 8.106, 25.145], [4.374, 0.604, 21.548], [6.544, 7.633, 19.699], [0.49, 6.38, 24.905], [1.587, 6.27, 23.206], [1.94, 1.231, 21.54], [0.553, 6.132, 21.304], [9.87, 4.397, 21.787], [1.756, 4.485, 25.214], [8.29, 4.21, 19.952], [1.647, 2.472, 19.321], [0.151, 7.195, 16.898], [7.841, 9.291, 19.414], [4.549, 2.856, 20.459], [8.583, 4.698, 23.446], [7.333, 0.187, 18.113], [0.738, 2.887, 21.214], [1.583, 0.866, 14.99], [2.841, 8.096, 19.364], [2.887, 4.63, 23.506], [0.376, 2.842, 24.886], [8.811, 7.635, 14.899], [8.246, 7.997, 23.851], [9.76, 0.877, 25.173], [3.341, 0.984, 19.825], [6.629, 1.482, 22.804], [7.342, 4.01, 21.678], [7.243, 9.791, 23.849], [5.555, 6.662, 21.25], [9.78, 4.668, 25.226], [5.27, 4.763, 17.058], [5.26, 7.846, 23.068], [7.23, 6.49, 22.685], [3.613, 7.491, 21.231], [3.806, 6.221, 24.566], [4.171, 9.978, 23.753], [4.172, 1.694, 18.128], [7.284, 9.603, 21.26], [5.468, 4.004, 15.03], [9.76, 10.046, 19.595], [4.291, 7.338, 18.128], [0.552, 9.727, 24.779], [9.061, 2.706, 10.564], [4.935, 7.501, 15.202], [7.39, 1.144, 16.47], [9.105, 8.024, 18.492], [1.336, 2.991, 13.275], [1.148, 6.707, 19.291], [8.45, 2.636, 12.248], [7.645, 0.51, 12.845], [0.736, 0.815, 17.649], [6.814, 7.883, 16.737], [4.221, 9.722, 19.076], [6.953, 7.473, 14.95], [5.669, 5.235, 19.716], [0.193, 2.498, 17.99], [1.164, 3.161, 16.392], [9.086, 2.158, 17.242], [2.009, 2.497, 14.937], [3.556, 3.893, 12.288], [9.367, 9.804, 16.286], [4.35, 9.37, 16.88], [6.118, 0.056, 15.846], [9.968, 6.27, 18.243], [6.753, 5.655, 14.664], [9.811, 4.423, 10.589], [3.758, 2.655, 15.202], [6.735, 8.821, 13.832], [4.059, 5.203, 14.439], [8.095, 5.568, 18.095], [9.23, 0.731, 11.006], [-0.01, 4.538, 17.974]]}, "run_times": ["melt and quench of 2 cells with the learned potential PET-MAD, 64 runs (174 atoms): 2,205 to 5,605 s each on 4 vCPUs (AMD EPYC, Intel Xeon).", "r²SCAN relaxation, 128 runs (174 atoms): 479 to 16,549 s each on 16 vCPUs (AMD EPYC, Intel Xeon).", "HSE06 single point, 4 runs (174 atoms): 662 to 1,140 s each on 16 vCPUs (AMD EPYC, Intel Xeon)."]}